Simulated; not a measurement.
{"formula": "DySb", "space_group": "Fm-3m", "property": "Seebeck coefficient against doping and temperature", "of": {"carriers": "holes"}, "method": {"name": "Boltzmann equation at a constant relaxation time, on HSE06's bands without spin–orbit coupling, as our own script fitted them to its levels and r²SCAN's", "program": "Our DFT code and BoltzTraP2 26.3.1", "known_error": "In our tests on five undoped semimetals at 300 K, it had the wrong sign in two, and missed the measured coefficients by 8 to 79 μV/K, while it gave another, Fe₂VAl, a false gap of about 1 eV. In later tests with our DFT code on ScAs and WSi₂, whose bands overlap by over 1 eV, it had the right signs, and missed their small coefficients by up to 7 μV/K. Our only test on a doped crystal whose bands overlap by over 0.1 eV in r²SCAN was Cu₃SbSe₄, which is really a semiconductor, and there it missed measured coefficients by up to 370 μV/K. Those tests were with spin–orbit coupling."}, "notes": ["Each mass is that of one parabolic band with as many holes and the same conductivity or Seebeck coefficient. Those are of the holes alone, and count the undoped crystal's own among them.", "While one sign of carrier conducts, the coefficient depends on how the relaxation time changes with energy, and not on its length. The second set of values has scattering in proportion to the density of states, which in doped crystals missed measurements by more, nearly always falling short, and sometimes had the wrong sign. Among undoped semimetals it had the measured sign in CoSi, NbP, NbAs, TaAs and ScAs, but on r²SCAN's bands not in Fe₂VAl.", "Doping only moves the Fermi level in the static crystal's bands, which is crude at 10²¹ per cm³. Phonon drag and polarons are left out, and whether the crystal can be so doped or so heated isn't calculated.", "The remaining notes are on the crystal's structure and ground state.", "Dy is calculated as trivalent, with its 4f electrons held in the core, so their moment and levels are left out. Its PAW file is pslibrary's, regenerated with an added f projector that was set by agreement with VASP.", "The ground state's values with spin–orbit coupling are our DFT code's without it, plus the changes that VASP finds in r²SCAN, since our DFT code can't add it with our PAW files that hold 4f electrons in the core."], "caution": "Some of these results are doubtful; see the notes after them.", "values": {"net_doping_per_cm3": [1e+18, 1e+19, 1e+20, 1e+21], "seebeck_coefficient_microvolt_per_K": {"300 K": [-4, -4, -4, 4], "600 K": [-9, -9, -7, 8], "900 K": [-12, -12, -10, 12]}, "seebeck_coefficient_with_scattering_by_density_of_states_microvolt_per_K": {"300 K": [-1, -1, -2, 1], "600 K": [-3, -3, -3, 1], "900 K": [-4, -4, -4, -1]}, "conductivity_over_relaxation_time_1e18_per_ohm_m_s": {"300 K": [120, 120, 120, 110], "600 K": [120, 120, 120, 120], "900 K": [120, 120, 120, 120]}, "undoped_seebeck_coefficient_microvolt_per_K": {"300 K": -4, "600 K": -9, "900 K": -12}, "undoped_seebeck_coefficient_with_scattering_by_density_of_states_microvolt_per_K": {"300 K": -1, "600 K": -3, "900 K": -4}, "undoped_conductivity_over_relaxation_time_1e18_per_ohm_m_s": {"300 K": 120, "600 K": 120, "900 K": 120}, "undoped_carriers_of_each_sign_per_cm3": {"300 K": 4.3e+20, "600 K": 4.4e+20, "900 K": 4.6e+20}, "fermi_level_below_the_valence_band_top_eV": {"300 K": [0.65, 0.65, 0.67, 0.94], "600 K": [0.65, 0.65, 0.68, 0.94], "900 K": [0.65, 0.65, 0.68, 0.94]}, "conductivity_mass_in_electron_masses": {"300 K": [0.21, 0.21, 0.22, 0.29], "600 K": [0.22, 0.22, 0.22, 0.29], "900 K": [0.22, 0.22, 0.23, 0.29]}, "seebeck_mass_in_electron_masses": {"300 K": [0.33, 0.33, 0.34, 0.44], "600 K": [0.33, 0.33, 0.34, 0.44], "900 K": [0.34, 0.34, 0.35, 0.44]}, "highest_power_factor_over_relaxation_time_1e10_W_per_m_K2_s": {"300 K": 0.17, "600 K": 0.77, "900 K": 1.7}, "doping_at_that_power_factor_per_cm3": {"300 K": 1e+21, "600 K": 1e+21, "900 K": 1e+21}, "seebeck_coefficient_at_that_power_factor_microvolt_per_K": {"300 K": 4, "600 K": 8, "900 K": 12}, "overlap_of_these_bands_eV": 1.06}, "structure": {"cell": {"a": 6.157}, "sites": [["Dy", "4a", 0, 0, 0], ["Sb", "4b", 0.5, 0.5, 0.5]], "relaxed_in": "r²SCAN+rVV10", "starting_structure": "a measured one from the Crystallography Open Database"}, "ground_state": {"method": "r²SCAN+rVV10", "program": "our DFT code", "energy_above_hull_meV_per_atom": 0, "magnetic_order_without_4f_moments": "none"}, "notes_on_the_results": {"notes": ["The bands are r²SCAN's, corrected by a fit to HSE06's own levels at 58 k-points. Near the edges the fit misses a point that is left out of it by about 1 meV, on average.", "The bands have an overlap of 1.06 eV, against an overlap of 1.06 eV in r²SCAN. A narrow gap or an overlap can change much with the method, and these results with it. The 4f electrons of Dy are held in the core. That leaves out their moments, which would scatter the carriers, and their levels, which may lie in the gap and trap them.", "Within 0.3 eV of their top, the valence bands have maxima at Γ (one valley, shared by 3 bands).", "These bands leave out spin–orbit coupling, which our DFT code can't give with the PAW files that we made to hold 4f in the core. It would change the coefficient wherever it splits or moves a band's edge, and may well split the holes', which several bands share. In VASP's r²SCAN, the bands have an overlap of 1.32 eV with it, and an overlap of 1.04 eV without.", "BoltzTraP2 interpolated the bands from 589 k-points that symmetry leaves distinct, and misses further points in and around the overlap by about 2 meV.", "If the real crystal has a gap, even HSE06 may leave it too narrow or closed, since the structure was relaxed without one, which can move the bonds that set it.", "The undoped crystal's own electrons and holes change the coefficient by 10 μV/K or more up to 10²⁰ per cm³ at 300 K, up to 10²¹ at 600 K and up to 10²¹ at 900 K, and the second set's often at heavier doping and lower temperature too. Those values, of which some even have their sign reversed, hang on the overlap, and on giving electrons and holes the same relaxation time.", "The undoped values hang on the overlap, and the coefficient above all on the assumption that electrons and holes have the same relaxation time.", "The highest power factor is sought among the dopings of 10¹⁷ to 10²¹ per cm³ that give the coefficient the carriers' own sign, and leave the Fermi level within 0.5 eV of the overlap. At 300, 600 and 900 K it is still rising at one of those limits. At 300, 600 and 900 K its coefficient is under 100 μV/K in size, so the carriers' own conduction of heat would leave a poor thermoelectric."]}, "run_times": {"this_property": ["Our DFT code, r²SCAN single point, 2 runs (2 atoms): 5 s (6×6×6 k-mesh) and 9 s (15×15×15 k-mesh) on 4 vCPUs (Intel Xeon).", "Our DFT code, r²SCAN single point with band energies, 7 runs (2 atoms): from 5 s (1,024 k-points, bands at 15 k-points) to 15 s (1,024 k-points, bands at 245 k-points) on 4 vCPUs (Intel Xeon), summing to 56 s.", "Gaussian-process model of a hybrid's correction to the bands, 3 runs: 1 s each on 4 vCPUs (AMD EPYC), summing to 3 s.", "Our DFT code, HSE06 single point with band energies, 2 runs (2 atoms, 5×5×5 k-mesh, light settings): 43 s (bands at 20 k-points) and 46 s (bands at 28 k-points) on 16 vCPUs (AMD EPYC).", "BoltzTraP2, band interpolation and Boltzmann transport (2 atoms, 6 bands, 589 irreducible k-points): 28 s on 4 vCPUs (AMD EPYC).", "BoltzTraP2, band interpolation and search for valleys (2 atoms, 6 bands, 589 irreducible k-points): 30 s on 4 vCPUs (AMD EPYC).", "Together these used 32 vCPU-minutes."]}}